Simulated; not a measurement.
{"material": "amorphous Si₉₀Zr₁₀ oxynitride with 67% N", "family": "silicate glasses and oxynitrides", "design": {"base": "Si", "second": "Zr", "second_percent": 10, "third": null, "third_percent": 0, "fourth": null, "fourth_percent": 0, "nitrogen": 67}, "nominal_atomic_percent": {"N": 40.18, "O": 19.79, "Si": 36.03, "Zr": 4.0}, "method": "One cell of this glass, which learned potentials quenched from the melt and DFT then relaxed. One cell's values scatter about the glass's. Springs kept the hot anions from pairing. So fast a quench leaves more disorder than a real glass has, and the composition may really crystallise or unmix. VASP then calculated the cells in r²SCAN+rVV10 at one k-point, without spin. A cell counts as relaxed if no force is over 0.15 eV/Å. A learned potential proposes how the ions follow a strain or a field, and directions in which it slides are pinned. That can leave one cell's modulus a fifth too high. The moduli are Voigt's averages, an upper bound. Neighbours are counted within 1.32 times the cation's usual distance to its three nearest anions, and their means are over the cations. The mean bond length averages each kind of bond's median. The formation energy is from the elements' crystals and molecules, whose runs had their own cutoff and k-meshes, with no correction. The electrons' responses are plain r²SCAN's. The spectrum is of independent electrons on a finer mesh, with the empty bands raised by HSE06's shift. Tauc's line is fitted where α is 30,000 to 200,000 per cm, and no gap is given where it ends well below the cells' lowest transitions. The index is at 633 nm, from ε∞ in a finite field, with that spectrum's dispersion.", "check_against_measurements": {"summary": "Against measurements on dense films and bulk glasses of oxides and oxynitrides, this method's mean error, and its root-mean-square error in a change, were: density 1% low and 5% (45 cases); Young's modulus 18% low and 21% (29 cases); index 1% high and 3% (34 cases); dielectric constant κ 3% low and 37% (76 cases); Tauc gap 13% low and 23% (31 cases, and 1 with no value). Over amorphous materials of all sorts, they were 1% high and 2% for 50 bond lengths, and 1% high and 13% for 53 coordination numbers. No formation energy or thermal conductivity was compared.", "properties": {"density": {"bar": "met", "least_change_taken_as_resolved": "12%"}, "Young's modulus": {"bar": "missed, with an error in a change of 21% (23% among films), against a bar of 11% and 64% for predicting no change", "least_change_taken_as_resolved": "26%"}, "refractive index": {"bar": "missed, with an error in a change of 4.1% among films, against a bar of 3.5% and 19% for predicting no change", "least_change_taken_as_resolved": "7%"}, "dielectric constant κ": {"bar": "missed, with an error in a change of 37% (45% among films), against a bar of 15% and 90% for predicting no change", "least_change_taken_as_resolved": "45%"}, "Tauc gap": {"bar": "missed, with an error in a change of 23%, against a bar of 9% and 39% for predicting no change", "least_change_taken_as_resolved": "26%"}, "mean bond length": {"bar": "missed, with an error in a change of 2.7% among films, against a bar of 2% and 22% for predicting no change", "least_change_taken_as_resolved": "4%"}, "mean coordination number": {"bar": "missed, with an error in a change of 13% (15% among films), against a bar of 10% and 69% for predicting no change", "least_change_taken_as_resolved": "17%"}}}, "atoms_in_the_cell": {"N": 40, "O": 20, "Si": 36, "Zr": 4}, "density_g_per_cm3": 3.217, "youngs_modulus_gpa": 202.672, "mean_coordination": 4.15, "mean_bond_length_angstrom": 1.769, "formation_energy_ev_per_atom": -1.698, "static_dielectric_constant": 8.831, "refractive_index": 1.965, "tauc_gap_ev": 4.104, "bulk_modulus_gpa": 149.56, "shear_modulus_gpa": 79.532, "electronic_dielectric_constant": 3.745, "hse06_gap_between_levels_at_gamma_ev": 3.871, "failures": [], "structure_from_the_learned_potential": {"cubic_cell_side_angstrom": 10.531, "positions_angstrom": {"N": [[1.452, 7.305, 5.726], [0.781, 6.381, 3.282], [9.735, 10.487, 10.185], [4.874, 4.54, 7.583], [8.618, 3.653, 10.204], [3.131, 0.32, 1.785], [3.547, 1.058, 9.448], [2.275, 5.816, 7.818], [8.907, 6.618, 10.502], [2.077, 4.326, 3.431], [2.92, 6.213, 10.491], [8.573, 8.804, 7.873], [3.092, 3.716, 9.441], [0.557, 0.672, 2.097], [5.231, 10.297, 0.332], [5.514, 5.193, 10.311], [10.296, 2.152, 5.717], [0.933, 10.093, 6.595], [0.831, 2.255, 9.994], [5.724, 2.656, 9.776], [5.738, 1.244, 2.718], [1.517, 9.225, 3.784], [0.502, 4.977, 9.545], [7.08, 6.287, 7.551], [6.172, 0.43, 8.184], [4.234, 6.03, 2.472], [0.819, 4.859, 5.78], [7.604, 8.968, 0.576], [6.35, 8.787, 6.455], [9.942, 6.571, 7.655], [7.977, 6.404, 2.325], [8.386, 0.5, 2.053], [2.174, 2.125, 7.219], [7.989, 0.66, 6.544], [5.3, 1.862, 5.979], [5.424, 7.533, 1.038], [0.764, 7.769, 9.551], [7.265, 3.142, 7.685], [2.272, 1.221, 4.584], [9.817, 8.601, 2.233]], "O": [[9.843, 4.121, 3.708], [1.88, 8.113, 1.503], [6.339, 4.853, 5.395], [3.343, 8.779, 10.065], [4.24, 3.465, 1.658], [5.866, 8.274, 9.027], [7.585, 1.214, 10.097], [6.081, 7.317, 4.037], [7.902, 1.827, 4.269], [4.762, 9.14, 2.929], [4.622, 3.579, 3.917], [6.837, 3.88, 2.492], [3.348, 5.432, 5.378], [4.416, 7.17, 7.085], [0.128, 4.086, 1.375], [8.291, 7.409, 5.359], [1.556, 10.308, 10.168], [8.71, 4.526, 5.788], [7.121, 9.749, 4.047], [9.651, 10.457, 4.353]], "Si": [[3.738, 5.719, 6.96], [10.1, 3.829, 5.372], [6.959, 8.393, 4.927], [0.834, 7.984, 2.716], [8.257, 0.023, 0.418], [4.757, 10.527, 2.041], [1.801, 5.742, 4.649], [10.176, 6.467, 9.409], [9.003, 1.126, 5.288], [6.021, 8.735, 0.033], [6.574, 4.662, 7.004], [6.598, 1.667, 6.975], [5.882, 7.56, 7.578], [4.782, 4.0, 9.299], [7.304, 9.891, 7.403], [2.166, 7.749, 10.494], [7.436, 2.707, 9.399], [10.364, 3.646, 10.352], [5.106, 7.534, 2.722], [8.479, 7.231, 7.081], [0.505, 0.794, 0.345], [0.552, 4.728, 2.757], [3.169, 10.352, 0.023], [9.767, 10.281, 2.715], [2.191, 5.14, 9.366], [2.361, 2.234, 8.932], [5.483, 2.939, 2.625], [7.254, 0.685, 3.292], [1.327, 8.932, 5.44], [3.638, 4.471, 2.864], [1.279, 1.239, 6.05], [0.875, 6.156, 6.889], [4.466, 6.154, 0.692], [5.263, 1.007, 9.522], [1.965, 0.34, 3.109], [8.619, 7.684, 1.32]], "Zr": [[3.663, 2.678, 5.648], [10.489, 9.405, 8.562], [7.478, 5.157, 0.68], [7.76, 5.18, 4.04]]}}, "structure_relaxed_by_dft": {"cubic_cell_side_angstrom": 10.521, "positions_angstrom": {"N": [[1.449, 7.302, 5.719], [0.795, 6.38, 3.271], [9.731, 10.472, 10.183], [4.872, 4.513, 7.557], [8.607, 3.646, 10.193], [3.128, 0.324, 1.788], [3.548, 1.058, 9.433], [2.285, 5.797, 7.803], [8.9, 6.61, 10.488], [2.056, 4.301, 3.431], [2.903, 6.206, 10.49], [8.581, 8.798, 7.869], [3.092, 3.711, 9.438], [0.558, 0.666, 2.096], [5.214, 10.283, 0.332], [5.501, 5.191, 10.293], [10.285, 2.159, 5.712], [0.933, 10.091, 6.596], [0.834, 2.259, 9.997], [5.724, 2.653, 9.762], [5.732, 1.244, 2.716], [1.523, 9.222, 3.785], [0.501, 4.967, 9.526], [7.078, 6.279, 7.532], [6.174, 0.432, 8.17], [4.226, 6.012, 2.479], [0.803, 4.868, 5.768], [7.595, 8.954, 0.574], [6.355, 8.771, 6.453], [9.935, 6.555, 7.647], [7.967, 6.394, 2.313], [8.374, 0.503, 2.055], [2.174, 2.133, 7.215], [7.991, 0.656, 6.537], [5.312, 1.86, 5.951], [5.406, 7.524, 1.043], [0.765, 7.761, 9.541], [7.262, 3.135, 7.679], [2.276, 1.228, 4.587], [9.809, 8.591, 2.235]], "O": [[9.811, 4.139, 3.719], [1.883, 8.119, 1.505], [6.315, 4.852, 5.371], [3.341, 8.771, 10.044], [4.217, 3.458, 1.654], [5.862, 8.266, 9.016], [7.57, 1.202, 10.094], [6.073, 7.307, 4.044], [7.895, 1.839, 4.27], [4.763, 9.128, 2.935], [4.61, 3.561, 3.913], [6.818, 3.88, 2.48], [3.346, 5.435, 5.351], [4.422, 7.149, 7.065], [0.091, 4.098, 1.377], [8.299, 7.412, 5.345], [1.562, 10.305, 10.155], [8.672, 4.521, 5.806], [7.124, 9.738, 4.042], [9.646, 10.45, 4.351]], "Si": [[3.74, 5.699, 6.941], [10.072, 3.835, 5.386], [6.958, 8.386, 4.923], [0.837, 7.985, 2.719], [8.251, 0.017, 0.425], [4.748, 10.513, 2.047], [1.794, 5.743, 4.639], [10.166, 6.458, 9.398], [8.999, 1.129, 5.282], [6.01, 8.72, 0.035], [6.59, 4.65, 6.979], [6.602, 1.666, 6.961], [5.878, 7.548, 7.571], [4.777, 3.995, 9.283], [7.307, 9.879, 7.399], [2.164, 7.745, 10.488], [7.434, 2.693, 9.384], [10.349, 3.647, 10.341], [5.095, 7.516, 2.728], [8.481, 7.228, 7.072], [0.507, 0.798, 0.353], [0.539, 4.727, 2.757], [3.18, 10.343, 0.025], [9.757, 10.27, 2.713], [2.191, 5.133, 9.358], [2.36, 2.232, 8.927], [5.471, 2.932, 2.611], [7.247, 0.691, 3.296], [1.333, 8.929, 5.441], [3.616, 4.459, 2.871], [1.281, 1.247, 6.048], [0.883, 6.15, 6.885], [4.455, 6.143, 0.691], [5.262, 1.005, 9.508], [1.961, 0.348, 3.113], [8.612, 7.677, 1.317]], "Zr": [[3.672, 2.68, 5.652], [10.491, 9.4, 8.571], [7.469, 5.144, 0.675], [7.742, 5.179, 4.031]]}}, "run_times": ["melt and quench on the learned potential PET-MAD-S 1.6 (with VASP's single points, to correct its pressure), 6 runs (100 to 102 atoms): 6,198 to 8,900 s each on 4 vCPUs (AMD EPYC).", "r²SCAN+rVV10 relaxation in VASP, 6 runs (100 to 102 atoms): 254 to 564 s each on 16 vCPUs (AMD EPYC).", "r²SCAN response to a field in VASP, 4 runs (100 atoms): 1,291 to 2,004 s each on 16 vCPUs (AMD EPYC).", "r²SCAN+rVV10 force constants in VASP, 4 runs (100 atoms): 477 to 931 s each on 16 vCPUs (AMD EPYC).", "r²SCAN+rVV10 elastic constants in VASP, 6 runs (100 to 102 atoms): 573 to 1,103 s each on 16 vCPUs (AMD EPYC, Intel Xeon).", "HSE06 levels in VASP, 4 runs (100 atoms): 105 to 241 s each on 16 vCPUs (AMD EPYC, Intel Xeon).", "r²SCAN optical spectrum in VASP, 4 runs (100 atoms): 412 to 751 s each on 16 vCPUs (AMD EPYC, Intel Xeon)."]}